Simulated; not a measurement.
{"title": "Cl* + H* → HCl(g), at facing atoms of two dimer rows (Ge–Cl and Ge–H) on otherwise H-covered Ge(001)-2×1", "sort": "recombinative desorption", "process": "epitaxy on Ge from the vapour, or its doping, pretreatment or contamination", "equation": "Cl* + H* → HCl(g)", "surface": "H-covered Ge(001)-2×1: rows of dimers, eight to a cell. Each dangling bond bears H, except at the reacting site. The site is facing atoms of two dimer rows (Ge and Ge), of which the first bears Cl and the second H. In the equation, * marks a group on the surface.", "series": [{"series": "recombinative desorption, as the crystal changes (reaction: Cl* + H* → HCl(g); face: (001)-2×1; cover of the other sites: H; site: facing atoms of two dimer rows)", "what_changes": "the crystal", "here": "Ge, at facing atoms of two dimer rows (Ge–Cl and Ge–H)"}, {"series": "recombinative desorption, as the site changes (reaction: Cl* + H* → HCl(g); crystal: Ge; face: (001)-2×1; cover of the other sites: H)", "what_changes": "the site", "here": "at facing atoms of two dimer rows (Ge–Cl and Ge–H)"}, {"series": "recombinative desorption, as the reaction changes (crystal: Ge; face: (001)-2×1; cover of the other sites: H; site: facing atoms of two dimer rows)", "what_changes": "the reaction", "here": "Cl* + H* → HCl(g), at facing atoms of two dimer rows (Ge–Cl and Ge–H)"}, {"series": "recombinative desorption, as the cover of the other sites changes (reaction: Cl* + H* → HCl(g); crystal: Ge; face: (001)-2×1; at facing atoms of two dimer rows (Ge–Cl and Ge–H))", "what_changes": "the cover of the other sites", "here": "H"}, {"series": "recombinative desorption, as the site's atoms change (reaction: Cl* + H* → HCl(g); crystal: Ge; face: (001)-2×1; cover of the other sites: H; site: facing atoms of two dimer rows)", "what_changes": "the site's atoms", "here": "at facing atoms of two dimer rows (Ge–Cl and Ge–H)"}], "method": {"slab": "The slab has 7 atomic layers, and was built at the bulk's r²SCAN+rVV10 lattice constants. Its lowest two layers are held, as is the underside's ending of H. The top's reconstruction and cover were chosen, and weren't tested against others. For this record DFT relaxed all but the 64 held atoms of the slab's 160 (Ge₁₁₂H₄₇Cl), in a periodic cell of 16.00 by 16.00 Å at 90° (2.56 nm²) that is 25 Å high.", "dft": "Plane-wave PAW DFT in our DFT code, with a cutoff of 510 eV (around which the plane waves fade out), the single k-point (0.25, 0.25), Gaussian smearing of 0.02 eV and a dipole correction. Each gas is one molecule in a box, at the same cutoff. Structures were converged on r²SCAN+rVV10's own forces, to 0.03 eV/Å unless a doubt says otherwise, by our optimiser, in which a learned potential only chooses the next point. Each energy is then a single point with a search for lower electronic states, magnetic ones included. The values in HSE06-D3(BJ), rev-vdW-DF2 and RPBE are such single points on r²SCAN+rVV10's structures, and not those methods' own minima or saddles. RPBE has no dispersion term, so can put a state that dispersion binds, as it does a large adsorbed molecule, far too high.", "search": "Paths were searched with the potential PET-MAD (PET-MAD-S 1.6, learned from r²SCAN without spin), with D3(BJ) added. From 1 choice of reacting atoms it relaxed 95 poses with the bonds half made, tried to climb from 1 of them to saddles, and drove the bonds from 10 other starts, and found 11 paths, repeats included. One of the lowest paths was then tried in DFT. A lower path, or another reaction altogether, may exist.", "zero_point_terms": "They are harmonic, from the vibrations of 12 atoms at and around the reacting bonds, with all the others held. Each is for r²SCAN+rVV10's own states, and needn't suit a method whose value is between others."}, "known_errors": ["This sort of step missed our check against measurements. Against 6 measured barriers to the desorption of H₂ from Si, Ge and diamond, and of HCl and HBr from Ge, with zero-point terms added and the lowest of our mechanisms for each, r²SCAN+rVV10 was off by 0.33 eV on average (15% of their mean size), and too high in 4. On the same structures the error was 0.34 eV (15%) in HSE06-D3(BJ), 0.43 eV (19%) in rev-vdW-DF2, 0.49 eV (21%) in RPBE. Of 8 differences over 0.3 eV between those cases, r²SCAN+rVV10 had the right sign in 8, and was off by 0.63 eV (39%) on average. Most of the references rest on desorption peaks with an assumed prefactor, and are uncertain by about 15%. The largest misses, on diamond, are each for one mechanism. ", "In 94 random steps of this kind, a second search with two to four times the tries found a path more than 0.1 eV lower, or one with no barrier, in 6, where barriers averaged 1.0 eV. Six slower ones hadn't ended, and neither search can find a mechanism that wasn't among its routes.", "On our structures, mostly of non-metals, VASP's single points repeated 133 of r²SCAN+rVV10's barriers to 0.008 eV on average (1% of their mean size), and 159 reaction energies to 0.012 eV (1%). A finer k-mesh moved such values by under 0.01 eV on average (under 1%), and by 0.17 eV at most.", "Energies are electronic ones, extrapolated to no smearing, with no zero-point, thermal or entropy terms and no spin–orbit coupling. They hold for this slab and coverage, and the slab's size wasn't varied for this case."], "doubts": ["Some of these results are doubtful; see the notes after them."], "reacting_bonds": {"site_and_mechanism": "the two groups join and leave", "bonds_to_form": ["Cl160–H159"], "bonds_to_break": ["Ge10–H159"], "bonds_free_to_break_or_stay": ["Ge11–Cl160"]}, "outcome": "No saddle was found. The atoms were dragged into the product's bonding, and fell out of it when they were let go. So as far as it was followed, the step needs only the rise to the products apart. The rest of the way to the gas wasn't calculated.", "values": [{"quantity": "rise with no saddle", "definition": "The energy of the products apart less that of the surface before the step. r²SCAN+rVV10 found no saddle on the way. The other methods didn't test for one.", "eV": {"r²SCAN+rVV10": 2.39, "HSE06-D3(BJ)": 2.43, "rev-vdW-DF2": 2.19, "RPBE": 1.89}, "agreement": "The slab's 3 methods with dispersion span 0.24 eV, or 10% of r²SCAN+rVV10's value.", "zero_point_term_to_add_eV": {"r²SCAN+rVV10": -0.06}}, {"quantity": "reaction energy", "definition": "The energy of the products apart less that of the surface before the step. It's negative where the step releases energy. The surface after is the lowest of 3 relaxed forms.", "eV": {"r²SCAN+rVV10": 2.39, "HSE06-D3(BJ)": 2.43, "rev-vdW-DF2": 2.19, "RPBE": 1.89}, "agreement": "The slab's 3 methods with dispersion agree on the sign, and span 0.24 eV, or 10% of r²SCAN+rVV10's value. RPBE, without dispersion, has the same sign as r²SCAN+rVV10.", "zero_point_term_to_add_eV": {"r²SCAN+rVV10": -0.06}}], "states": {"about": "All of these are r²SCAN+rVV10's, unless a key names another method. An atom's number is its place in the cell, and a bonded neighbour is any atom within about 1.3 times the sum of the covalent radii, which at a saddle can be a mere contact. Energies count from the surface before the step, with any arriving gas far away. Stiff vibrations are the harmonic ones above 1300 cm⁻¹, of the atoms around the reacting bonds alone. Bader's charges are left out where their basins were doubtful, and on a slab with covalent bonds between like atoms, where their signs can mislead. Löwdin's are on another scale, and are too positive by the electrons that their orbitals miss, as their mean shows. Atoms' moments are Hirshfeld's. A slab's gap and edges are those of the whole thin slab at its k-points, surface states and underside included, so they aren't the material's own. Those points omit Γ, so they can overstate even the slab's gap, and serve only to compare states. Where a molecule has no bound empty level, its LUMO is a state of its box. The dipole is the whole cell's, and is positive where its positive end is on top.", "in_order": [{"state": "the surface before the step", "is": "a minimum", "energy_eV": 0.0, "lengths_Å": {"Cl160–H159": 4.24, "Ge10–H159": 1.54, "Ge11–Cl160": 2.19}, "stiff_vibrations_per_cm": [2051, 2061, 2063], "bonded_neighbours_Å": {"Ge10": "H159 1.54, Ge26 2.45, Ge22 2.45, Ge9 2.50", "Ge11": "Cl160 2.19, Ge23 2.45, Ge27 2.45, Ge12 2.51", "H159": "Ge10 1.54", "Cl160": "Ge11 2.19"}, "loewdin_charges_e": {"Ge10": 0.1, "Ge11": 0.31, "H159": -0.01, "Cl160": -0.28, "mean of all atoms": 0.03}, "gap_eV": {"r²SCAN+rVV10": 1.78, "HSE06-D3(BJ)": 2.17}, "band_edges_from_the_vacuum_eV": {"r²SCAN+rVV10": {"highest_filled": -5.26, "lowest_empty": -3.49}, "HSE06-D3(BJ)": {"highest_filled": -5.44, "lowest_empty": -3.27}}, "dipole_e_Å": -0.03}, {"state": "the path's start", "is": "a minimum", "energy_eV": 0.0, "lengths_Å": {"Cl160–H159": 4.23, "Ge10–H159": 1.54, "Ge11–Cl160": 2.19}}, {"state": "the path's end", "is": "no minimum, but the point to which the atoms were dragged", "energy_eV": 2.35, "lengths_Å": {"Cl160–H159": 1.29, "Ge10–H159": 3.16, "Ge11–Cl160": 4.26}}, {"state": "the surface after the step", "is": "a minimum", "stiff_vibrations_per_cm": [2047, 2050], "bonded_neighbours_Å": {"Ge10": "Ge26 2.46, Ge22 2.46, Ge9 2.52", "Ge11": "Ge23 2.46, Ge27 2.46, Ge12 2.52"}, "loewdin_charges_e": {"Ge10": 0.02, "Ge11": 0.02, "mean of all atoms": 0.03}, "moments_muB": {"cell": 0.0, "Ge11": -0.54, "Ge10": 0.54}, "gap_eV": {"r²SCAN+rVV10": 0.9, "HSE06-D3(BJ)": 1.22}, "band_edges_from_the_vacuum_eV": {"r²SCAN+rVV10": {"highest_filled": -5.0, "lowest_empty": -4.11}, "HSE06-D3(BJ)": {"highest_filled": -5.15, "lowest_empty": -3.93}}, "dipole_e_Å": 0.15}, {"state": "the leaving gas", "is": "a molecule of HCl", "lengths_Å": {"Cl160–H159": 1.28}, "stiff_vibrations_per_cm": [2968], "bonded_neighbours_Å": {"H159": "Cl160 1.28", "Cl160": "H159 1.28"}, "loewdin_charges_e": {"H159": 0.28, "Cl160": -0.19, "mean of all atoms": 0.05}, "homo_lumo_gap_eV": {"r²SCAN+rVV10": 7.77, "HSE06-D3(BJ)": 8.29}}]}, "structures": {"about": "Positions in Å of the reacting groups and the atoms that hold them, with the vacuum along +z. The slab is periodic in its plane, so two bonded atoms may be printed a cell apart. The minima and saddles are r²SCAN+rVV10's.", "the path's start": "Ge9 0.76 8.00 15.33; Ge10 3.25 8.00 15.34; Ge11 8.77 8.00 15.26; Ge12 11.28 8.00 15.33; Ge22 3.88 6.00 14.07; Ge23 8.11 5.97 14.06; Ge26 3.88 10.00 14.07; Ge27 8.11 10.03 14.06; H159 3.79 8.00 16.77; Cl160 7.99 8.00 17.31", "the surface after the step": "Ge9 0.74 8.00 15.34; Ge10 3.26 8.00 15.37; Ge11 8.74 8.00 15.37; Ge12 11.26 8.00 15.34; Ge22 3.89 6.01 14.08; Ge23 8.11 6.01 14.08; Ge26 3.89 10.00 14.08; Ge27 8.11 9.99 14.08"}, "notes_on_the_results": {"doubts": ["A further relaxation, which began with an unpaired electron on each lone dangling bond, lowered the surface after the step by 0.20 eV in r²SCAN+rVV10, and the values use that form. The way to it wasn't calculated, and any other state with two such bonds may be too high by about as much.", "The products apart have unpaired spins, which the path's end lacks, and the stretch on which those unpair wasn't calculated."]}, "run_times": ["relaxations with the learned potential PET-MAD and D3(BJ) (160 atoms): 24 s on 8 vCPUs (Intel Xeon).", "search for the step's paths with the learned potential PET-MAD and D3(BJ) (160 atoms): 558 s on 16 vCPUs (Intel Xeon).", "r²SCAN+rVV10 relaxation in our DFT code, with the learned potential PET-MAD choosing the steps, 6 runs (158 to 160 atoms): 116 to 390 s each on 16 vCPUs (AMD EPYC, Intel Xeon).", "r²SCAN+rVV10 single point in our DFT code, with a search for lower electronic states, 8 runs (158 to 160 atoms): 224 to 2,036 s each on 16 vCPUs (AMD EPYC, Intel Xeon).", "r²SCAN+rVV10 search for saddles and their ends in our DFT code, with the learned potential PET-MAD choosing the steps (160 atoms): 15,253 s on 16 vCPUs (AMD EPYC).", "r²SCAN+rVV10 relaxation of a molecule in our DFT code, with the learned potential PET-MAD choosing the steps (2 atoms): 34 s on 8 vCPUs (Intel Xeon).", "r²SCAN+rVV10 single point of a molecule in our DFT code, with a search for lower electronic states (2 atoms): 50 s on 8 vCPUs (Intel Xeon).", "rev-vdW-DF2 single point of a molecule in our DFT code, with a search for lower electronic states (2 atoms): 19 s on 8 vCPUs (Intel Xeon).", "RPBE single point of a molecule in our DFT code, with a search for lower electronic states (2 atoms): 10 s on 8 vCPUs (Intel Xeon).", "HSE06-D3(BJ) single point of a molecule in our DFT code, with a search for lower electronic states (2 atoms): 19 s on 8 vCPUs (Intel Xeon).", "rev-vdW-DF2 single point in our DFT code, with a search for lower electronic states, 2 runs (158 to 160 atoms): 147 to 345 s each on 16 vCPUs (AMD EPYC).", "RPBE single point in our DFT code, with a search for lower electronic states, 2 runs (158 to 160 atoms): 291 to 298 s each on 16 vCPUs (AMD EPYC, Intel Xeon).", "HSE06-D3(BJ) single point in our DFT code, with a search for lower electronic states, 2 runs (158 to 160 atoms): 37 to 40 s each on one H100.", "r²SCAN+rVV10 force constants by finite differences in our DFT code, 2 runs (158 to 160 atoms): 2,832 to 6,468 s each on 16 vCPUs (AMD EPYC, Intel Xeon).", "r²SCAN+rVV10 force constants by finite differences in our DFT code (2 atoms): 39 s on 8 vCPUs (Intel Xeon)."]}